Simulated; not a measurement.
{"formula": "ScPtZn2", "space_group": "Pmmn", "property": "surface energy and work function", "of": {"face": "(0 1 0)", "termination": "half a plane of ScPt, with Zn at 1.40 Å beneath it as cut"}, "method": {"name": "r²SCAN on a slab", "program": "dft", "known_error": "In our r²SCAN tests, work functions were 0.2 eV too low on average and up to 0.7 (37 faces of 16 crystals), and five elements' mean surface energies within 21% of measurement; compounds' are untested."}, "notes": ["The surface stress is rough: in our test on one face of a metal, it went from 0.8 to 1.9 N/m with the mesh and the thickness.", "The cut leaves half of one plane on each side, and a face that ends in a whole plane can have very different values.", "The cut breaks 18.6 Pt–Zn (2.65 to 2.84 Å), 18.6 Sc–Zn (2.73 to 2.87 Å), 9.3 Sc–Pt (2.91 Å) and 9.3 Zn–Zn (2.80 to 3.01 Å) bonds per nm², for the two new faces together.", "The slab is bare and stoichiometric. A learned potential (PET-OMat) chose its cut and starting positions, from which r²SCAN relaxed it. A reconstruction may have been missed, and no other thickness was tried.", "The values leave out spin–orbit coupling."], "values": {"surface_energy_J_per_m2": 1.46, "work_function_eV": 3.68, "tensile_surface_stress_averaged_over_directions_N_per_m": 1.2, "outer_atoms_move_out_from_slab_middle_A": {"Sc": -0.32, "Pt": -0.27}}, "structure": {"origin_choice": 2, "cell": {"a": 4.539, "b": 5.809, "c": 4.726}, "sites": [["Sc", "2a", 0.25, 0.25, 0.1461], ["Pt", "2b", 0.25, 0.75, 0.1869], ["Zn", "4e", 0.25, 0.5093, 0.6631]], "relaxed_in": "r²SCAN", "starting_structure": "a calculated one from the Open Quantum Materials Database", "slab": {"atoms": 48, "thickness_A": 17.4, "surface_cell": {"a": 4.54, "b": 9.45, "gamma": 90.0}}}, "ground_state": {"method": "r²SCAN", "program": "dft", "energy_above_hull_meV_per_atom": 24, "magnetic_order": "none"}, "notes_on_the_results": {"notes": ["Another cut of this face gives 1.51 J/m², as the mean of its two sides."]}, "run_times": {"this_property": ["The learned potential PET-OMat, first guess at the structure, which DFT may not use (8 atoms): 11 s on 4 vCPUs (AMD EPYC).", "The learned potential PET-OMat, screening and relaxations of candidate slabs, 3 runs (at most 112 atoms): from 44 s (1 face) to 4.0 min (13 faces) on 16 vCPUs, summing to 5.6 min.", "r²SCAN relaxation in a fixed cell, 4 runs (cell with vacuum): from 19 s (24 atoms, 56 k-points, 7 steps) to 80 s (40 atoms, 32 k-points, 5 steps) on 16 vCPUs, summing to 3.1 min.", "r²SCAN single point, 8 runs: from 12 s (8 atoms, 1,680 k-points) to 73 s (40 atoms, 60 k-points, cell with vacuum) on 16 vCPUs, summing to 4.8 min.", "Together these used 3.6 vCPU-hours.", "These runs were for 4 cuts of its faces together."]}}